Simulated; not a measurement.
{"formula": "V5CrMn4", "space_group": "P4/mmm", "property": "optical response and colour of a metal", "method": {"name": "r²SCAN", "program": "dft", "known_error": "In our tests on 21 metals, its reflectance near 633 nm missed the measured one by 4 percentage points in the median, but by 19 to 28 in copper, TiN and AuAl₂, and in an earlier test by 38 in VN."}, "notes": ["The spectrum is that of independent particles, without local fields or spin–orbit coupling. The free electrons' damping isn't calculated, but taken as 0.1 eV. The transitions between bands are smeared by 0.1 eV, and their lifetimes, which would smooth peaks and dips, are left out.", "A reflectance is a flat surface's at normal incidence, and the colour is that of its mirror reflection in daylight. They and ε are means over polarisations. The film is free-standing and has that mean ε, and the sunlight is AM1.5G. The sphere is far smaller than the wavelength, and a value for a range is a mean over photon energy. The dip is the lowest clear local minimum from 390 to 750 nm, and its place is only rough.", "These are the figures of the magnetic order that is given, and can change much with that order. The plasma energy and colour can be far off if the moments are false.", "The lowest plasmon is taken as the first energy at which ε₁ rises through zero with an ε₂ under 2, or under 5 if that zero is sharp. The strongest peak of energy loss can lie far higher. Over 8 eV ε₁ often grazes zero, so the plasmon can be many eV wide, and another zero could have counted. Its energy hasn't been tested against measurement.", "The remaining notes are on the crystal's structure and ground state.", "r²SCAN puts the magnetic metals Cr, Fe and Co too low in energy beside many of their compounds, so one that has been made can seem unstable, most of all where that element is among its competing phases.", "r²SCAN can give a metal moments that are too large, or that the real one lacks, and can choose the wrong order.", "r²SCAN's large moments on V made several metals' volumes over 5% too large in our tests."], "values": {"unscreened_plasma_energy_of_free_electrons_eV": 3.89, "least_unscreened_plasma_energy_over_polarisations_eV": 3.29, "polarisation_of_plasmon_and_onset": "across c", "lowest_plasmon_eV": 12.91, "interband_onset_eV": null, "reflectance_percent": {"450 nm": 51, "550 nm": 48, "633 nm": 47, "650 nm": 48}, "permittivity_at_633_nm": {"ε1": 8.4, "ε2": 18}, "dip_in_reflectance": {"wavelength_nm": 610, "reflectance_percent": 47}, "interband_ε2": {"0.5 eV": 53, "0.75 eV": 47, "1 eV": 31, "1.25 eV": 25, "1.5 eV": 21, "2 eV": 18, "3 eV": 26, "5 eV": 9.6}, "colour_CIELAB": {"L*": 75, "a*": 0, "b*": -3, "C*": 3}, "sunlight_absorbed_by_an_opaque_piece_percent": 45, "daylight_through_a_10_nm_film_percent": 22, "width_of_hyperbolic_range_eV": 0.0, "absorption_of_a_small_sphere_in_water_um2_per_um3": {"400 to 700 nm": 8.8, "700 to 1350 nm": 5.7}, "mean_interband_ε2_from_800_to_2500_nm": 34}, "structure": {"cell": {"a": 2.962, "c": 14.757}, "sites": [["V", "1a", 0, 0, 0], ["V", "2g", 0, 0, 0.201], ["V", "2g", 0, 0, 0.4013], ["Cr", "1d", 0.5, 0.5, 0.5], ["Mn", "2h", 0.5, 0.5, 0.1002], ["Mn", "2h", 0.5, 0.5, 0.3001]], "relaxed_in": "r²SCAN", "starting_structure": "a calculated one from the Open Quantum Materials Database"}, "ground_state": {"method": "r²SCAN", "program": "dft", "energy_above_hull_meV_per_atom": 4, "magnetic_order": "ferrimagnetic"}, "notes_on_the_results": {"notes": ["The free electrons' plasma energy is 3.89 eV (4.2 across c and 3.3 along c). The plasmon is given for light polarised across c, where the crystal conducts best. That polarisation's ε₁ first rises through zero at 1.19 eV, but with an ε₂ of 25 that is too damped to count as a plasmon. The lowest zero that is sharp, or has little loss, is the plasmon at 12.91 eV.", "Up to 8 eV, the mean ε₂ of the transitions between bands has local peaks of 29 at 3.2 eV and 5.0 at 7.4 eV. For light polarised across c, the ε₂ of the transitions between bands is already over 1 at 0.3 eV, the lowest energy that is looked at, so no onset is given. A clear window, in which it stays under 1 just above the plasmon, is looked for only where the plasmon lies under 5 eV.", "The absorption of a small sphere of it in water has no strong, clear peak between 0.5 and 5 eV, but rises to 40 μm² per μm³ by 5 eV. The sphere's plasmon needs ε₁ near −3.5 and a small ε₂.", "From 1.19 eV to 1.48 eV, ε₁ is negative for one polarisation and positive for another. But to count as hyperbolic it has to be larger in size than ε₂ in both, and no such range is 0.05 eV wide. Within that stretch it comes nearest at 1.34 eV, where ε is 2.7 + 24i across c and −2.9 + 25i along c."]}, "run_times": {"this_property": ["r²SCAN single point with independent-particle optics (10 atoms, 676 k-points, 338-point k-mesh for the optics, 164 bands, k·p interpolation between the k-points, spin-polarised): 4.5 min on 4 vCPUs (AMD EPYC)."]}}